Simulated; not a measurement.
{"formula": "Cr2S3", "space_group": "P2_1/m", "property": "Bader charges", "method": {"name": "r²SCAN, with Bader's analysis of the density", "program": "our DFT code", "known_error": "In our tests on over 100 crystals, our DFT code's and VASP's mean charges of an element differed by 0.01 e in the median, and by about 0.3 e at most, in perchlorates, where our DFT code's match a calculation with all the electrons."}, "notes": ["Sites are numbered by element in the order of the structure's list, and are given only where an element's atoms differ by 0.05 e or more.", "A Bader charge is not an oxidation state: in a salt it's usually smaller, and in an alloy it also counts how the atoms share the space.", "Our own script averages the atoms' charges, and gives any maximum of the density on a bond between two like atoms of a non-metal or metalloid to those atoms.", "The remaining notes are on the crystal's structure and ground state.", "r²SCAN can choose the wrong magnetic order, or give one to a crystal that really has none."], "caution": "The crystal's structure or ground state is in some doubt; see the notes after the results.", "values": {"mean_charges_e": {"Cr": 1.38, "S": -0.92}, "charges_of_unlike_sites_e": {"S1": -0.94, "S2": -0.79, "S3": -1.03}, "mean_basin_volumes_Å3": {"Cr": 9.6, "S": 22.9}}, "structure": {"cell": {"a": 6.011, "b": 3.449, "c": 8.68, "beta": 102.9}, "sites": [["Cr", "2e", 0.1369, 0.25, 0.1595], ["Cr", "2e", 0.2728, 0.25, 0.5109], ["S", "2e", 0.5232, 0.25, 0.334], ["S", "2e", 0.7715, 0.25, 0.9963], ["S", "2e", 0.962, 0.25, 0.652]], "relaxed_in": "r²SCAN", "starting_structure": "a calculated one from the Alexandria database"}, "ground_state": {"method": "r²SCAN", "program": "our DFT code", "energy_above_hull_meV_per_atom": 13, "magnetic_order": "antiferromagnetic"}, "notes_on_the_results": {"notes": ["The remaining notes are on the crystal's structure and ground state.", "The crystal lies 13 meV per atom above another structure of this formula, a measured one (COD 9007441) in space group R-3.", "Against the structure on which the magnetic orders were first compared, the lowest one's relaxation strains the crystal by up to 1.2% and shifts atoms by up to 0.08 Å.", "Without a U, the gap in r²SCAN of a compound with moments on an open d shell can be several times too narrow."]}, "run_times": {"this_property": ["Our DFT code, r²SCAN single point with Bader charges (20 atoms, 108 k-points, spin-polarised): 23 s on 16 vCPUs (AMD EPYC)."]}}